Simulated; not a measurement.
{"formula": "NpTaO4", "space_group": "P2/c", "property": "band gap", "method": {"name": "HSE06, without phonons or spin–orbit coupling", "program": "dft", "known_error": "We have no test on such magnets, and in our tests on four magnetic dioxides of actinides HSE06 missed the measured gap by 0.3 eV on average."}, "notes": ["Whether the gap is direct is judged in the zone of the magnetic cell, which is twice as large as the crystal's primitive cell and folds its bands.", "Spin–orbit coupling, which is left out, splits a partly filled f shell, and may change this gap markedly.", "The remaining notes are on the crystal's structure and ground state.", "A partly filled 5f shell has several states in r²SCAN, and a calculation can end in one that is up to 0.1 eV per atom above the lowest, with another gap and another ranking of the magnetic orders.", "The ground state's moments on neptunium are the spins alone, without the orbital moments that spin–orbit coupling brings. The real moments on neptunium, and their order, may be quite different, or they may vanish.", "r²SCAN puts the filled 5f levels of neptunium too high and the empty ones too low, so the real gap may be much wider than r²SCAN's, as it was by 1.5 to 2 eV in our tests of three dioxides.", "r²SCAN can choose the wrong magnetic order, or give one to a crystal that really has none."], "structure": {"cell": {"a": 5.261, "b": 5.62, "c": 5.451, "beta": 97.32}, "sites": [["Np", "2e", 0, 0.2283, 0.25], ["Ta", "2f", 0.5, 0.6806, 0.25], ["O", "4g", 0.2559, 0.095, 0.6146], ["O", "4g", 0.2778, 0.4352, 0.9971]], "relaxed_in": "r²SCAN", "starting_structure": "a calculated one from the Open Quantum Materials Database"}, "values": {"band_gap_eV": 2.16, "gap_type": "indirect", "least_direct_gap_eV": 2.25, "band_gap_with_spin_orbit_eV": null}, "ground_state": {"method": "r²SCAN", "program": "dft", "energy_above_hull_meV_per_atom": 0, "band_gap_eV": 1.06, "band_gap_with_spin_orbit_eV": 0.86, "magnetic_order": "antiferromagnetic"}, "notes_on_the_results": {"notes": ["HSE06 with spin–orbit coupling isn't set up here for magnets. The change that the coupling makes in r²SCAN would leave a gap of 1.96 eV, but what it does to this partly filled shell there needn't hold in HSE06."]}, "run_times": {"this_property": ["HSE06 single point with band energies, 2 runs (24 atoms, 24 k-points, bands at 7 k-points, spin-polarised): 8.0 to 8.5 min each on 16 vCPUs (AMD EPYC).", "PBEsol+U single point, 2 runs (24 atoms, 8 k-points, spin-polarised): 7 to 54 s each on 4 vCPUs.", "PBEsol+U search for the lowest filling of the orbitals (24 atoms, 8 k-points, spin-polarised, light settings): 1.7 min on 4 vCPUs (Intel Xeon 6975P-C).", "Together these used 4.6 vCPU-hours."]}}